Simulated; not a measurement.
{"formula": "CaP4O11", "space_group": "Cmce", "property": "point defect", "of": {"defect": "Li on Ca's site"}, "method": {"name": "r²SCAN supercell at one k-point, searched from several starting structures in PBEsol, corrected for its size, and set against HSE06's band edges", "program": "VASP 6.6.1, with our DFT code for the band edges and the permittivity, and pydefect 0.10.1 for the correction", "known_error": "Twenty-four acceptors' levels were 0.26 eV from measured ones on average, and mostly too deep, and localised holes were up to 0.8 eV too deep; formation energies were 0.5 eV off for Schottky and Frenkel pairs, nearly all in halides, and a like calculation of neutral oxygen vacancies was 0.8 eV off."}, "notes": ["Charges from +1 to −1 were calculated, in a supercell of 128 atoms whose images lie 12.2 Å apart. There, at one mean-value k-point, away from Γ, VASP relaxed nine defect structures with PBEsol, and then, with r²SCAN, the best at each charge that the defect held. A relaxation stops, often at its first step in the second functional, once it is predicted to gain under 4 meV more in the first or 8 meV in the second, and that gain is counted. One that runs out of steps may have up to 50 meV left. The size correction (after Kumagai and Oba) uses a static permittivity of 3.9 to 5.7 by axis.", "The remaining notes are on the crystal's structure and ground state.", "The gap in r²SCAN is typically 20 to 30% too narrow, by our tests."], "caution": "Some of these results are doubtful; see the notes after them.", "structure": {"cell": {"a": 12.715, "b": 12.182, "c": 12.708}, "sites": [["Ca", "8f", 0, 0.2335, 0.0281], ["P", "8d", 0.1792, 0, 0], ["P", "8f", 0, 0.094, 0.2876], ["P", "16g", 0.1736, 0.0619, 0.6622], ["O", "8e", 0.25, 0.3905, 0.25], ["O", "8f", 0, 0.1339, 0.3969], ["O", "8f", 0, 0.1667, 0.1958], ["O", "16g", 0.0979, 0.0096, 0.2697], ["O", "16g", 0.1251, 0.1047, 0.9788], ["O", "16g", 0.1266, 0.1502, 0.601], ["O", "16g", 0.2386, 0.0238, 0.403]], "relaxed_in": "r²SCAN", "starting_structure": "a calculated one from the Materials Project"}, "values": {"host_band_gap_eV": 7.4, "stable_charges": [0, -1], "further_charges_may_be_stable": true, "transition_levels": [{"charges": "0/-1", "above_valence_band_eV": 2.57, "below_conduction_band_eV": 4.84, "kind": "hole localised at the defect"}], "formation_energy_with_fermi_level_at_valence_band_top_eV": {"0": 1.11, "-1": 3.68}, "formation_energy_with_fermi_level_in_mid_gap_eV": -0.02, "growth_for_these_energies": {"favours_the_defect": "most", "chemical_potentials_from_elements_at_0_K_eV": {"Li": -4.31, "Ca": -8.93}, "in_equilibrium_with": ["O₂ gas at 1000 K and 1 bar", "solid P₂O₅ from the Materials Project", "solid LiPO₃ from the Materials Project"]}, "unpaired_electrons": {"0": 1, "-1": 0}, "capture_of_a_carrier": {"charge_before": 0, "captures": "electron", "zero_phonon_line_eV": 4.84, "relaxation_energy_eV": 1.58, "mean_phonon_energy_meV": 96, "huang_rhys_factor": 16.5, "classical_barrier_to_nonradiative_capture_eV": 1.67, "emission_peak_if_radiative_eV": 3.25, "emission_width_at_300_K_eV": 0.94}}, "ground_state": {"method": "r²SCAN", "program": "our DFT code", "energy_above_hull_meV_per_atom": 0, "magnetic_order": "none"}, "notes_on_the_results": {"notes": ["Aligned by the mean electrostatic potential, HSE06's valence-band top lies 0.85 eV below r²SCAN's, and its conduction-band bottom 0.32 eV above r²SCAN's, whose gap is 6.23 eV with the supercell's settings. Unless it is said below, a deep level stays put while those edges move, so its depth changes by that edge's shift.", "At the level (0/−1) the hole is localised on a single O (one with 1 Li and 1 P neighbours). Its energy is taken from the orbital that it empties, in the distorted cell with that orbital filled, since r²SCAN would spread it out, and moves with the valence-band top from r²SCAN to HSE06. It isn't known whether the defect can turn positive, since no starting structure put a second hole into the first one's distortion.", "At a charge of −1, it has 6 O at 2.05 to 2.33 Å, where Ca had 6 O at 2.28 to 2.34 Å. At a charge of 0 the defect has the localised hole. 77% of its orbital is on one O, with 18% on another O nearby. The first O's bond to P, of 1.46 Å, lengthens by 0.08 Å, and its bond to Li, of 2.27 Å, lengthens by 0.48 Å. The O moves 0.20 Å relative to those neighbours.", "At a charge of 0 the defect can capture an electron from the conduction-band bottom, which frees 4.84 eV. The atoms then move, by 3.4 amu^½ Å in mass-weighted distance, and give 1.58 eV to phonons, so the emission peaks at 3.25 eV. Of that relaxation, 0.37 eV is the correction for the cell's size, mostly for the ions' polarisation beyond it. The motion and its forces are only those within the cell. By the forces that set off that motion, the phonons' mean energy is 96 meV, and so the Huang–Rhys factor is 16. That makes the band 0.92 eV wide at half its height in the cold, and 0.94 eV at 300 K. The two states' parabolas cross 1.7 eV up, which is the classical barrier to capture without light. Any error in HSE06's gap passes into these energies. Stiff modes rule the phonons' mean energy, so the Huang–Rhys factor is a lower bound. The electron is taken from its band's edge, though by this method it first traps itself in this crystal, by 1.98 eV, which would lower the zero-phonon line by as much. In our tests in GaN, this method's emission peaks were 0.15 to 0.9 eV too low.", "These further numbers aren't settled. A state at a charge of +1 isn't counted, since this method can't put a further, loosely held hole on the same footing as the trapped first one. If it is counted, then by r²SCAN's own states, at +1, 0 and −1, without the trapped one, (+1/0) lies 0.76 eV above the valence-band top.", "By this method a hole also traps itself in the perfect crystal, by 1.38 eV, so no more than the rest of its depth binds it to the defect.", "O₂ is taken as no richer than at 1000 K and 1 bar, and all else is at 0 K. With the Fermi level less than 3.72 eV below the conduction-band bottom its energy is below zero, so it would form until it had pushed the Fermi level back.", "Only the nearest neighbours are listed, so longer bonds may be left out. HSE06 often makes so wide a gap too narrow, by a few tenths of an eV or, in the widest, by over 2 eV, so levels may lie further from one edge or both than is given, and one just inside the true gap may be missed. The edges' error also passes into the formation energies of charged states, and of those with a shallow or localised carrier."]}, "run_times": {"this_property": ["Our DFT code, r²SCAN single point (64 atoms, 16 k-points): 17 s on 16 vCPUs (Intel Xeon).", "Our DFT code, HSE06 single point with band energies (64 atoms, 8 k-points, bands at 1 k-point): 4.5 min on 32 vCPUs (Intel Xeon).", "Our DFT code, r²SCAN single point with band energies (64 atoms, 32 k-points, bands at 4 k-points): 11 s on 16 vCPUs (AMD EPYC).", "Our DFT code, r²SCAN DFPT Γ-point phonons, permittivity and Born charges with their ground state (64 atoms, 16 k-points, further k-points of its own for the field's response): 9.6 min on 16 vCPUs (Intel Xeon).", "pydefect, finite-size charge corrections, 18 runs: 2 to 5 s each on 4 vCPUs, summing to 51 s.", "Its runs, timed or not, include those on the perfect crystal, and any on an element, but not those behind its hull of competing phases."]}}